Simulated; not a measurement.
{"formula": "ZnGaAlO4", "space_group": "Imma", "property": "point defect", "of": {"defect": "Si on Ga's site"}, "method": {"name": "HSE06 supercell at one k-point, with the atoms held where r²SCAN left them after a search in PBEsol, and corrected for its size", "program": "VASP 6.6.1, with our DFT code for the band gap and the permittivities, and pydefect 0.10.1 for the correction"}, "notes": ["Charges from +1 to −1 were calculated, in a supercell of 84 atoms whose images lie 10.0 Å apart. There, at one mean-value k-point, away from Γ, VASP relaxed eleven defect structures with PBEsol, and then, with r²SCAN, the best at each charge that the defect held. A relaxation stops, often at its first step in the second functional, once it is predicted to gain under 4 meV more in the first or 8 meV in the second, and that gain is counted. One that runs out of steps may have up to 50 meV left. The size correction (after Kumagai and Oba) uses a static permittivity of 9.4 to 9.7 by axis.", "Only the nearest neighbours are listed, so longer bonds may be left out.", "The remaining notes are on the crystal's structure and ground state.", "The gap in r²SCAN is typically 20 to 30% too narrow, by our tests."], "caution": "Some of these results are doubtful; see the notes after them.", "structure": {"cell": {"a": 5.76, "b": 5.835, "c": 8.22}, "sites": [["Zn", "4e", 0, 0.25, 0.6266], ["Ga", "4a", 0, 0, 0], ["Al", "4c", 0.25, 0.25, 0.25], ["O", "8h", 0, 0.0309, 0.2414], ["O", "8i", 0.2298, 0.25, 0.0176]], "relaxed_in": "r²SCAN", "starting_structure": "a calculated one from the Alexandria database"}, "values": {"host_band_gap_eV": 5.1, "stable_charges": [1, 0], "transition_levels": [{"charges": "+1/0", "above_valence_band_eV": 5.05, "below_conduction_band_eV": 0.05, "kind": "shallow donor"}]}, "ground_state": {"method": "r²SCAN", "program": "our DFT code", "energy_above_hull_meV_per_atom": 8, "magnetic_order": "none"}, "notes_on_the_results": {"notes": ["VASP then ran HSE06 on two of the defect's structures and on the perfect cell, with the atoms held. Those are the states that were stable in r²SCAN or might become so, and the hybrid hasn't tested any other charge. The valence-band top is the perfect cell's highest level, moved by r²SCAN's step from its k-point to the true top, and the gap of 5.1 eV is HSE06's by our DFT code.", "As the Fermi level rises through the gap, the defect's charge goes from +1 to 0. (+1/0) is shallow: no deeper state of its electron was found, and a hydrogen-like model with a calculated band mass of 0.32 free-electron masses binds it by roughly 0.047 eV. No negative state was found to be stable in the gap.", "Counting from the valence-band top, the study from r²SCAN's energies, in the same gap, has (+1/0) shallow, about 0.047 eV from the conduction-band bottom by a hydrogen-like model.", "At a charge of +1, it has 6 O at 1.82 Å, where Ga had 6 O at 1.98 Å.", "In HSE06 some of the charge is in a band at a charge of 0, so that state is left out.", "At a charge of −1 the extra electrons spread widely from each of the search's usual starting structures that settled in PBEsol, whose conduction band lies too low. So four distorted starting structures were relaxed again at a k-point where that band lies 0.92 eV higher. The lowest structure that kept those electrons localised was relaxed in r²SCAN at the usual k-point, and kept them there too.", "These further numbers aren't settled. A state at a charge of 0 isn't counted, since some of the charge is in a band. If it is counted, then by HSE06's own states, at +1 and 0, (+1/0) lies 0.56 eV inside the conduction band. The energy of so spread an electron depends on the cell. At its one k-point, the perfect crystal's lowest empty level lies 0.99 eV above the conduction-band bottom, and the electron gains up to 0.16 eV by exchange with itself.", "A shallow level's depth isn't the hybrid's own, since the model takes its mass and permittivity from the study in r²SCAN. HSE06 often makes so wide a gap too narrow, by a few tenths of an eV or, in the widest, by over 2 eV, so levels may lie further from one edge or both than is given, and one just inside the true gap may be missed."], "on_the_method": {"known_error": "Twenty donors' levels were 0.13 eV from measured ones on average, but the eight deeper than 0.1 eV were 0.3 off and the worst 1.2."}}, "run_times": {"this_property": ["Our DFT code, r²SCAN single point (14 atoms, 4×4×4 k-mesh): 5 s on 4 vCPUs (Intel Xeon 6975P-C).", "Our DFT code, HSE06 single point with band energies (14 atoms, 48 k-points, bands at 2 k-points): 25 s on 16 vCPUs (Intel Xeon).", "Our DFT code, r²SCAN single point with band energies (14 atoms, 5×5×5 k-mesh, bands at 4 k-points): 9 s on 4 vCPUs (Intel Xeon 6975P-C).", "Our DFT code, r²SCAN DFPT Γ-point phonons, permittivity and Born charges with their ground state (14 atoms, 4×4×4 k-mesh, further k-points of its own for the field's response): 63 s on 4 vCPUs (Intel Xeon 6975P-C).", "pydefect, finite-size charge corrections, 13 runs: 1 to 3 s each on 4 vCPUs (AMD EPYC), summing to 29 s.", "Its runs, timed or not, include those on the perfect crystal, and the semilocal search for the defect's structures."]}}